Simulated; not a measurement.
{"formula": "AlPSe3", "space_group": "C2/m", "property": "Bader charges", "method": {"name": "r²SCAN+rVV10, with Bader's analysis of the density", "program": "our DFT code", "known_error": "In our tests on over 100 crystals, our DFT code's and VASP's mean charges of an element differed by 0.01 e in the median, and by about 0.3 e at most, in perchlorates, where our DFT code's match a calculation with all the electrons."}, "notes": ["Sites are numbered by element in the order of the structure's list, and are given only where an element's atoms differ by 0.05 e or more.", "A Bader charge is not an oxidation state: in a salt it's usually smaller, and in an alloy it also counts how the atoms share the space.", "Our own script averages the atoms' charges, and gives any maximum of the density on a bond between two like atoms of a non-metal or metalloid to those atoms."], "caution": "The crystal's structure or ground state is in some doubt; see the notes after the results.", "values": {"mean_charges_e": {"Al": 2.23, "P": 0.35, "Se": -0.86}, "charges_of_unlike_sites_e": {"Se1": -0.22, "Se2": -1.47, "Se3": -0.9}, "mean_basin_volumes_Å3": {"Al": 6.0, "P": 23.5, "Se": 32.9}}, "structure": {"cell": {"a": 17.041, "b": 3.461, "c": 10.063, "beta": 119.92}, "sites": [["Al", "4i", 0.1631, 0, 0.411], ["P", "4i", 0.4497, 0, 0.2476], ["Se", "4i", 0.1364, 0, 0.9165], ["Se", "4i", 0.299, 0, 0.3894], ["Se", "4i", 0.4281, 0, 0.7921]], "relaxed_in": "r²SCAN+rVV10", "starting_structure": "a calculated one from the Alexandria database"}, "ground_state": {"method": "r²SCAN+rVV10", "program": "our DFT code", "energy_above_hull_meV_per_atom": 107, "magnetic_order": "none"}, "notes_on_the_results": {"notes": ["The remaining notes are on the crystal's structure and ground state.", "At its size, the gap in r²SCAN+rVV10 is typically 20 to 40% too narrow, by our tests, and can be under half the real one."]}, "run_times": {"this_property": ["Our DFT code, r²SCAN+rVV10 single point with Bader charges (10 atoms, 144 k-points): 25 s on 4 vCPUs (AMD EPYC)."]}}